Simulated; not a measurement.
{"formula": "Sr3Mg2Al9", "space_group": "Immm", "property": "orbital make-up of the electronic states", "method": {"name": "r²SCAN, with Löwdin's projections of the states", "program": "our DFT code", "known_error": "In our tests on 61 crystals, our DFT code and VASP agreed within 0.05 eV on a centre and 1 point on a share nine times in ten, but another choice of orbitals often changes a share by 10 to 60% of itself, and typically moves a centre by 0.1 eV, or by 0.3 for an early metal's d and 0.7 for a metal's p."}, "notes": ["Our DFT code projects the states on free atoms' orbitals, made orthogonal by Löwdin's method, and our own script averages over energy, so counts and shares are approximate.", "A shell's centre is the mean energy of the middle 80% of its filled states, over all its element's atoms, and its marks are the means around their 10% and 90% points. Its count includes its share of the bonds, so a formally empty shell has one too.", "Energies are from the Fermi level, and states are counted down to −17 eV. A shell may have gaps between its marks, so its centre is a mean and needn't be a level. Weight in a distant band can pull a mark far out, and the centre too.", "Densities of states are of both spins, and are converged to about 5%, except beside narrow peaks and in dips. Those at the Fermi level are averaged over about 0.1 eV, so beside a steep edge they take in its tail.", "The rest of the states lies in shells that aren't named, such as most elements' outer s, or in no orbital, as between the atoms. Most metals' empty p shells aren't projected on, so their neighbours' counts and shares take in part of that weight.", "The empty d shell of Sr is projected on for the shares, and not for the counts.", "The d shell of Sr is wide enough to take in part of the neighbours' states, so its weight at the Fermi level can be too high."], "structure": {"cell": {"a": 4.599, "b": 10.065, "c": 13.825}, "sites": [["Sr", "2a", 0, 0, 0], ["Sr", "4i", 0, 0, 0.3015], ["Mg", "4h", 0, 0.1923, 0.5], ["Al", "2d", 0.5, 0, 0.5], ["Al", "8l", 0, 0.2769, 0.1464], ["Al", "8l", 0, 0.3647, 0.337]], "relaxed_in": "r²SCAN", "starting_structure": "a calculated one from the Alexandria database"}, "values": {"filled_shells": {"Al 3p": {"electrons_per_atom": 2.6, "centre_eV": -2.66, "lower_mark_eV": -6.1, "upper_mark_eV": -0.7}}, "states_at_the_fermi_level_per_eV_per_atom": 0.37, "mean_states_per_eV_per_atom_in_ranges_from_the_fermi_level": {"−1.5 to 0 eV": 0.39, "−0.3 to 0 eV": 0.32, "0 to 0.3 eV": 0.39, "0 to 1.5 eV": 0.41}, "shares_at_the_fermi_level_percent": {"Al 3p": 51, "Sr 4d": 27, "the rest": 22}, "states_at_the_fermi_level_per_eV_per_atom_of_its_element": {"Sr 4d": 0.46, "Al 3p": 0.29}}, "ground_state": {"method": "r²SCAN", "program": "our DFT code", "energy_above_hull_meV_per_atom": 36, "magnetic_order": "none"}, "notes_on_the_results": {"notes": ["Within 1.5 eV of the Fermi level the density of states, per eV and atom and averaged over about 0.1 eV, is highest (0.57) at −1.25 eV. Within 1.5 eV of the Fermi level it is lowest (0.30) at −0.60 eV."]}, "run_times": {"this_property": ["Our DFT code, r²SCAN single point with density of states, 2 runs (14 atoms, 9×9×9 k-mesh, 16×16×16 k-mesh for the density of states): 81 to 85 s each on 16 vCPUs (AMD EPYC).", "Of these, the runs added for the analysis of the shells (methods run: r²SCAN) used 23 vCPU-minutes.", "Of these, the runs added for the analysis of the Fermi level (methods run: r²SCAN) used 22 vCPU-minutes.", "A calculation may also rest on runs that weren't added for it."]}}